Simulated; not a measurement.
{"formula": "Hg2P3Cl", "space_group": "C2/c", "property": "electric field gradients and quadrupole couplings", "method": {"name": "r²SCAN", "program": "dft", "known_error": "These runs use's own PAW data, which differ from the ground state's."}, "notes": ["The gradients are for atoms at rest. Vzz is the tensor's principal value of largest size. A coupling is the size of eQVzz/h, for the isotope's tabulated quadrupole moment Q (Stone, IAEA, INDC(NDS)-0833, 2021). A site's number counts its element's sites in the structure's order.", "Spin–orbit coupling is left out, which can move the gradients at and beside Hg. In our tests it moved some heavy elements' by next to nothing, and Bi's in Bi₂Se₃ by over half.", "We haven't compared a gradient at Hg with measurement, so the known error doesn't cover it.", "The remaining notes are on the crystal's structure and ground state.", "The gap in r²SCAN is typically 20 to 30% too narrow, by our tests."], "structure": {"cell": {"a": 7.902, "b": 8.888, "c": 7.697, "beta": 97.99}, "sites": [["Hg", "8f", 0.2238, 0.1352, 0.1673], ["P", "4e", 0, 0.306, 0.25], ["P", "8f", 0.117, 0.4426, 0.4736], ["Cl", "4e", 0, 0.8722, 0.25]], "relaxed_in": "r²SCAN", "starting_structure": "a calculated one from the Materials Project"}, "values": {"sites": {"Hg": {"Vzz_1e21_V_per_m2": -57.6, "asymmetry": 0.12, "Vzz_axis": "towards a neighbouring P", "isotope": "201Hg", "quadrupole_coupling_size_MHz": 539, "highest_NQR_line_MHz": 270}, "P1": {"Vzz_1e21_V_per_m2": 5.24, "asymmetry": 0.78}, "P2": {"Vzz_1e21_V_per_m2": -7.28, "asymmetry": 0.63}, "Cl": {"Vzz_1e21_V_per_m2": -3.24, "asymmetry": 0.25, "isotope": "35Cl", "quadrupole_coupling_size_MHz": 6.4, "highest_NQR_line_MHz": 3.23}}}, "ground_state": {"method": "r²SCAN", "program": "dft", "energy_above_hull_meV_per_atom": 0, "magnetic_order": "none"}, "notes_on_the_results": {"notes": ["Among the atoms of Hg, Vzz lies along 2 different directions."]}, "run_times": {"this_property": ["r²SCAN single point with electric field gradients (12 atoms, 192 k-points): 22 s on 4 vCPUs (Intel Xeon)."]}}